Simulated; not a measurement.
{"formula": "Zn5In2S8", "space_group": "I-4m2", "property": "lattice thermal conductivity", "of": {"temperature_K": 600}, "method": {"name": "the phonons' Boltzmann equation with three-phonon, four-phonon and isotope scattering, and wave-like tunnelling between branches, on forces from r²SCAN", "program": "The DFT code, phono3py 4.13 and FourPhonon 1.3, with our own scripts for the force constants", "known_error": "In our test of r²SCAN near 300 K on 44 crystals that are bonded in three dimensions, it lay typically 13% above single crystals' measured values and 50% above polycrystals', and one in ten was off by a factor of 2."}, "notes": ["The crystal is taken as perfectly ordered, and any mixing of its elements on one kind of site, as in a solid solution, would usually lower the conductivity, and greatly if their masses differ widely.", "The conductivity is a mean over directions, for the perfect lattice as it is at 0 K, whether or not that survives to this temperature.", "The force constants were fitted to the forces in 92 randomly displaced supercells, with Born charges found by perturbation theory with r²SCAN.", "The strongest bonds set the cubic forces' share, which says little of a loosely held atom.", "The carriers' medians are weighted by the heat that each mode carries, and that of the free path needn't be the product of the other two. These medians follow whichever modes still carry the heat, so more scattering can raise them.", "Branches are counted from the lowest at each wavevector.", "The phonons' mesh has 490 wavevectors, and a listed mode's share of the heat is that of all its equivalent wavevectors together. The modes nearest Γ also stand for the longer waves that the mesh misses, so their shares, and those of the lowest frequencies, depend on the mesh. The four-phonon rates are sampled at random, so the lifetime and share of a mode that is scattered mostly that way can be far off.", "Tunnelling between branches is in the conductivity, and is left out of the shares of the heat and of the medians.", "An element's sites are numbered in the order in which the structure lists them.", "Wavevectors q are in the reciprocal axes of the conventional cell.", "The remaining notes are on the crystal's structure and ground state.", "The gap in r²SCAN is typically 20 to 30% too narrow, by our tests."], "structure": {"cell": {"a": 7.689, "c": 10.97}, "sites": [["Zn", "2a", 0, 0, 0], ["Zn", "8h", 0.2386, 0.7386, 0.25], ["In", "4f", 0, 0.5, 0.0112], ["S", "8i", 0.2282, 0, 0.6255], ["S", "8i", 0.2428, 0, 0.1299]], "relaxed_in": "r²SCAN", "starting_structure": "a calculated one, made by putting other elements into a structure from the Materials Project or the Crystallography Open Database and relaxing it with the learned potential PET-OMat"}, "values": {"conductivity_W_per_m_K": 4.4, "conductivity_by_axis_W_per_m_K": {"a": 4.3, "b": 4.3, "c": 4.7}, "isotopically_pure_conductivity_W_per_m_K": 4.5, "conductivity_in_100_nm_grains_W_per_m_K": 2.5, "conductivity_by_axis_within_one_100_nm_grain_W_per_m_K": {"a": 2.5, "b": 2.5, "c": 2.6}, "frequency_below_which_heat_is_carried_in_100_nm_grains_cm-1": {"50%": 49, "90%": 84}, "percent_of_heat_by_the_lowest_three_branches_in_100_nm_grains": 72, "lattice_thermal_diffusivity_mm2_per_s": 2.4, "isochoric_heat_capacity_MJ_per_m3_K": 1.87, "heat_carriers": {"median_free_path_nm": 75, "median_speed_km_per_s": 2.4, "median_lifetime_ps": 26, "percent_of_heat_capacity_that_carries_half_the_heat": 0.62}, "frequency_below_which_heat_is_carried_cm-1": {"50%": 40, "90%": 70}, "percent_of_heat_by_frequency_cm-1": {"0 to 20": 10, "20 to 30": 15, "30 to 40": 25, "40 to 50": 18, "50 to 60": 13, "60 to 70": 9, "70 to 80": 4, "80 to 90": 2, "over 90": 5}, "percent_of_heat_by_branch": {"1": 33, "2": 26, "3": 23, "4": 4, "5": 2, "6": 4, "7 to 45": 8}, "modes_that_carry_the_most_heat": [{"branch": 3, "at": "q = (1/7, 0, 0)", "equivalent_wavevectors": 4, "frequency_cm-1": 31, "speed_km_per_s": 4.7, "lifetime_ps": 58, "percent_of_heat": 5.9}, {"branch": 3, "at": "q = (1/7, 0, 1/5)", "equivalent_wavevectors": 8, "frequency_cm-1": 45, "speed_km_per_s": 4.9, "lifetime_ps": 26, "percent_of_heat": 4.9}, {"branch": 3, "at": "q = (0, 0, 1/5)", "equivalent_wavevectors": 2, "frequency_cm-1": 27, "speed_km_per_s": 4.4, "lifetime_ps": 76, "percent_of_heat": 3.3}, {"branch": 1, "at": "q = (1/7, 0, 0)", "equivalent_wavevectors": 4, "frequency_cm-1": 12, "speed_km_per_s": 1.9, "lifetime_ps": 190, "percent_of_heat": 3.2}, {"branch": 3, "at": "q = (1/7, 1/7, 0)", "equivalent_wavevectors": 4, "frequency_cm-1": 38, "speed_km_per_s": 4.2, "lifetime_ps": 46, "percent_of_heat": 3.2}, {"branch": 2, "at": "q = (1/7, 0, 1/5)", "equivalent_wavevectors": 8, "frequency_cm-1": 21, "speed_km_per_s": 2.4, "lifetime_ps": 67, "percent_of_heat": 3.1}, {"branch": 3, "at": "q = (1/7, 1/7, 1/5)", "equivalent_wavevectors": 8, "frequency_cm-1": 50, "speed_km_per_s": 4.2, "lifetime_ps": 23, "percent_of_heat": 2.8}, {"branch": 1, "at": "q = (2/7, 1/7, 1/5)", "equivalent_wavevectors": 16, "frequency_cm-1": 35, "speed_km_per_s": 2.8, "lifetime_ps": 30, "percent_of_heat": 2.7}], "heat_capacity_weighted_anharmonic_linewidth_percent_of_frequency": 3.7, "cubic_forces_at_classical_thermal_displacements_percent_of_harmonic": 28, "four_phonon_percent_of_heat_carrying_phonons_scattering": 18, "tunnelling_percent_of_conductivity": 5}, "ground_state": {"method": "r²SCAN", "program": "dft", "energy_above_hull_meV_per_atom": 27, "magnetic_order": "none"}, "notes_on_the_results": {"notes": ["The conductivity would be 24% higher without four-phonon scattering, and 1% lower in the relaxation-time approximation.", "Our own correction for the longest sound waves, which phono3py's mesh samples poorly, gives 15% of the conductivity.", "The grains' walls are taken to scatter every phonon. The conductivity in grains includes 0.23 W/(m K) of tunnelling, which was calculated again with the walls' scattering added to the modes' widths. The values by axis within one grain include tunnelling.", "Tunnelling isn't calculated again for the mean values without four-phonon scattering and with one isotope of each element, but is held at 0.22 W/(m K).", "By the fitted force constants, the lowest optical mode at Γ is 52 cm⁻¹, with 53% of its kinetic energy on In, 24% on Zn (23% on Zn2) and 23% on S (17% on S1); and the lowest mode of the waves that double the cell, at q = (1/2, 0, 1/2), is 46 cm⁻¹, moving the atoms mostly perpendicular to c, with 44% of its kinetic energy on Zn (34% on Zn2 and 11% on Zn1), 28% on In and 28% on S (14% on S1 and 14% on S2). A mode can be low because its atoms are heavy, so these shares needn't show which atom is held most loosely.", "A separate calculation of its harmonic spectrum, by frozen waves, found no imaginary mode at its own wavevectors."]}, "run_times": {"this_property": ["Drawing of randomly displaced supercells: 3 s on 4 vCPUs (AMD EPYC).", "r²SCAN single point, 96 runs: from 8 s (45 atoms, 9 k-points) to 28 s (75 atoms, 12 k-points) on 16 vCPUs, summing to 24 min.", "r²SCAN DFPT permittivity and Born charges with their ground state (15 atoms, 75 k-points, further k-points of its own for the field's response): 32 s on 16 vCPUs (AMD EPYC).", "phono3py and FourPhonon, phonon Boltzmann transport with three-phonon scattering and randomly sampled four-phonon processes, after a fit of force constants to given forces (15 atoms, 490 three-phonon q-points): 2.5 min on 16 vCPUs (Intel Xeon).", "Together these used 7.2 vCPU-hours."]}}